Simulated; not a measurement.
{"formula": "Pd3Pt2Cu", "space_group": "P4/mmm", "property": "magnetic moments under pressure", "method": {"name": "r²SCAN, from cells of slightly less and more volume with the shape and atoms relaxed, at 0 K", "program": "dft", "known_error": "In our tests of r²SCAN on three strongly magnetic metals, the net moment's fall with pressure was within 12% of the measured one in two of them, but three times too small in YFe₂, and in 29 crystals whose d ln m/d ln V was 1 or more, another meta-GGA found no magnetic order in half, and typically differed by a factor of two in the rest."}, "notes": ["The values leave out spin–orbit coupling."], "caution": "The crystal's structure or ground state is in some doubt; see the notes after the results.", "values": {"log_moment_slope_with_log_volume": 4.08, "hydrostatic_bulk_modulus_GPa": 206}, "structure": {"cell": {"a": 2.76, "c": 11.396}, "sites": [["Pd", "1a", 0, 0, 0], ["Pd", "2g", 0, 0, 0.3481], ["Pt", "2h", 0.5, 0.5, 0.173], ["Cu", "1d", 0.5, 0.5, 0.5]], "relaxed_in": "r²SCAN", "starting_structure": "a calculated one from the Alexandria database"}, "ground_state": {"method": "r²SCAN", "program": "dft", "energy_above_hull_meV_per_atom": 27, "magnetic_order": "ferromagnetic", "kind_of_order_is_decided_in_this_method": false}, "notes_on_the_results": {"notes": ["With 2% less and more volume (steps of 0.02 in ln V), and the shape and atoms relaxed, in the same magnetic order, the pressure changes by +4.34 and −3.89 GPa, which is a bulk modulus of 206 GPa. Each 1% of volume changes a by 0.29% and c by 0.42%.", "The integral of the spin density's size, which is 0.23 μB per atom, changes by −9.20% when squeezed and by +7.12% when stretched, so d ln m/d ln V is 4.08. The net moment changes by −0.110 and +0.084 μB per formula unit.", "The remaining notes are on the crystal's structure and ground state.", "The magnetic order is undecided, since the lowest states are too close to rank with confidence. DFT often gives a metal weak moments that the real one lacks, so this one's may not be real.", "Spin–orbit coupling takes the ground state's largest spin moment from 0.40 to 0.19 μB."]}, "run_times": {"this_property": ["r²SCAN relaxation in a fixed cell, 7 runs (6 atoms, 972 k-points, spin-polarised): from 13 s (1 step) to 30 s (3 steps) on 16 vCPUs, summing to 2.1 min."]}}